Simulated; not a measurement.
{"material": "amorphous SiO₂/largely crystalline HfO₂ with an oxide layer of 75% Gd and 25% Th", "family": "dipole layers between amorphous silica and largely crystalline hafnia", "design": {"dopant": "Gd", "codopant": "Th", "share": 25}, "added_cations_1e14_per_cm2": {"Gd": 5.44, "Th": 1.81}, "method": "Learned potentials made this structure. NEP89 quenched the two films, and PET-MAD relaxed them, and then, with every mass set to 25 u, melted the middle of the stack at 5000 K, held it at 3200 K for 4.5 ps, cooled it to 1400 K in 9 ps and then to 100 K, and relaxed it. r²SCAN in VASP at 420 eV (PAW, Γ point, dipole correction) then relaxed it for up to 12 steps, towards 0.12 eV/Å. Atoms tagged 0 stayed where the potentials put them, and those tagged 2 moved as one body. A threshold shift is the vacuum step of a blank, which is the same stack with a layer of HfO₂, less this stack's. The learned potential is poor for open 4f shells, so it melted Y in place of Gd, and only the DFT relaxation tells the two apart. There Gd is trivalent, with its 4f electrons held in the core, so their levels are left out of the gap. Our DFT code has no PAW file of Eu, Gd or Yb with 4f in the core, so VASP calculated these cells. The undoped ones are our DFT code's.", "check_against_measurements": "This method missed its check: for six elements, differences between mean shifts were 0.32 V off, where 0.25 was allowed and predicting no change gives 0.44. That supports a large change's direction, and not its size. The other quantities are unchecked. Measured with Gd alone, in other stacks: about −0.35 V from a cap of unknown dose, though +0.11 V without the gate's silicon overlayer (Caraveo-Frescas et al., Applied Physics Letters, 2012). No measured shift was compared for Th.", "limits": "There is no silicon channel, gate metal or fixed charge, and the layer was put at the interface by hand. The potentials have no explicit long-range electrostatics. PET-MAD's energies favour large dipoles more than r²SCAN's do, so it probably exaggerates differences between layers. The slab's free faces can set its gap. The melt's height is fixed by an assumed volume for each oxide, which the added thickness mostly repeats.", "note": "This is one small glass. Its step scatters from glass to glass by 0.6 to 1.2 V, depending on the layer, so only the mean of many is a prediction. A state's shares are of its weight inside VASP's PAW spheres, and another division would give other shares.", "zero_of_the_shifts": "The blank only adds HfO₂ to HfO₂, which should shift nothing, yet its vacuum step lies 0.26 ± 0.05 V from that of the stack with no layer, for an unknown cause. So the zero of these shifts is unsure by about that much, and those from the blank were mostly more negative than the measured ones.", "threshold_shift_of_all_cells_V": {"mean": -0.355, "standard_error": 0.073, "cells": 128, "mean_from_the_stack_with_no_layer": -0.09}, "r2SCAN": {"vacuum_step_hafnia_less_silica_eV": -0.244, "slab_gap_eV": 3.99, "highest_filled_state_shares": {"O": 0.89, "Si": 0.0, "Hf": 0.06, "Gd": 0.05, "Th": 0.0}, "lowest_empty_state_shares": {"O": 0.44, "Si": 0.22, "Hf": 0.04, "Gd": 0.3, "Th": 0.0}, "threshold_shift_V": -1.458, "largest_force_left_eV_per_angstrom": 0.223, "dopants": {"Gd": {"effective_coordination_number": 5.01, "oxygen_bond_angstrom": 2.264, "share_of_its_oxygens_on_Si": 0.41, "share_of_its_oxygens_on_Hf": 0.68}, "Th": {"effective_coordination_number": 5.88, "oxygen_bond_angstrom": 2.389, "share_of_its_oxygens_on_Si": 0.07, "share_of_its_oxygens_on_Hf": 1.0}}, "Si_O_Si_bridges": 42, "oxygens_on_one_Si": 12, "O_O_bonds": 0}, "structure_from_the_learned_potentials": {"cell_angstrom": [10.5, 10.5, 29.0], "elements": "O O O O O Si Si Si Si O Si Si O O O O O O O O Si Si O O Si Si O O O O Si O O Si Si O O Si O O Si Si Si Si O Si O O O O O O Si Si O O O Si O O O O O Si O O O O O Si O O Hf O Hf Hf Hf Hf O O O O O O O O O O O Hf O O O O O O O O O O O O O O Hf Hf Hf O O O O O Hf Hf Hf O O O O O Hf Hf Hf Hf Hf Hf O Hf O Hf Hf O O O O O Hf Hf O O Hf O O O O O Gd O O O O O O Gd Gd O Th Gd Th O Gd O O O Gd", "tags": "011010011110010011100101011000111100001111111011100001110000000000111001221111211121211221222121121212211212212121211212122122221122111121222112111111111111111111111", "positions_angstrom": [[1.5, 6.109, 8.439], [1.527, 1.036, 14.627], [9.282, 10.232, 12.185], [9.453, 1.032, 5.112], [6.856, 9.613, 16.002], [4.208, 8.184, 6.118], [9.647, 2.476, 5.907], [6.864, 8.219, 16.902], [2.048, 8.784, 10.891], [3.45, 9.484, 10.258], [7.449, 4.165, 9.399], [3.072, 6.487, 8.306], [7.533, 4.379, 7.809], [9.773, 5.176, 12.258], [8.498, 3.562, 5.494], [2.8, 2.696, 7.432], [2.032, 1.631, 9.61], [0.948, 4.098, 10.412], [5.11, 7.426, 11.766], [9.347, 2.106, 7.47], [7.524, 4.675, 6.222], [10.027, 4.894, 10.713], [7.769, 8.031, 7.551], [2.673, 2.709, 11.825], [6.704, 9.218, 7.581], [0.327, 7.132, 8.812], [3.844, 5.084, 11.988], [3.265, 4.152, 5.347], [8.193, 6.123, 5.838], [9.105, 8.671, 5.311], [1.435, 2.593, 10.794], [0.333, 1.15, 17.132], [9.119, 0.549, 9.626], [6.365, 1.979, 10.991], [9.963, 10.041, 5.624], [0.976, 9.902, 5.104], [5.645, 8.907, 6.396], [2.952, 1.328, 8.296], [5.73, 0.468, 10.829], [0.09, 1.88, 11.452], [3.959, 3.526, 12.374], [3.831, 6.578, 11.34], [9.265, 0.961, 11.177], [3.943, 2.78, 15.458], [9.864, 6.348, 9.875], [2.338, 2.895, 5.875], [7.883, 1.808, 11.688], [3.812, 6.515, 9.72], [6.803, 5.41, 10.142], [3.351, 7.867, 7.471], [0.69, 3.065, 5.743], [9.98, 10.101, 7.246], [4.397, 5.188, 5.985], [4.813, 10.166, 9.726], [5.915, 9.086, 9.066], [3.988, 3.349, 13.962], [5.934, 4.643, 5.782], [2.359, 10.478, 5.72], [3.961, 5.355, 7.554], [3.424, 9.337, 5.298], [2.252, 0.192, 7.352], [2.692, 1.472, 5.125], [4.458, 0.77, 8.56], [8.807, 7.499, 6.444], [10.143, 7.243, 7.307], [4.354, 6.725, 5.37], [1.024, 8.405, 9.605], [8.936, 3.903, 10.011], [6.637, 2.744, 9.603], [9.003, 0.622, 8.028], [7.481, 0.161, 7.598], [2.443, 7.384, 11.65], [3.883, 5.016, 23.467], [5.033, 3.265, 23.892], [2.539, 8.8, 19.669], [1.208, 7.726, 16.612], [0.95, 4.366, 16.202], [6.124, 1.15, 16.293], [10.283, 3.274, 23.896], [6.348, 5.167, 18.152], [5.423, 7.949, 17.629], [5.563, 1.336, 18.398], [2.591, 3.272, 23.842], [9.65, 8.622, 14.603], [5.354, 5.016, 22.078], [6.722, 10.248, 20.287], [1.337, 3.174, 20.294], [5.353, 8.518, 22.075], [10.28, 10.274, 23.89], [0.498, 10.088, 13.802], [7.838, 10.272, 23.841], [7.88, 8.522, 21.884], [5.354, 1.519, 22.073], [10.102, 3.533, 15.204], [2.588, 10.269, 23.838], [2.617, 3.299, 16.16], [10.233, 8.458, 17.667], [2.632, 1.524, 21.883], [1.051, 10.024, 20.262], [2.631, 8.523, 21.878], [4.424, 5.815, 16.185], [5.03, 10.268, 23.888], [5.028, 6.766, 23.89], [4.01, 1.13, 15.779], [4.396, 5.963, 18.093], [1.219, 10.274, 22.365], [0.201, 1.999, 18.977], [7.882, 5.02, 21.886], [10.279, 6.771, 23.892], [2.382, 9.153, 17.683], [7.836, 6.775, 23.841], [0.514, 6.198, 15.466], [6.472, 3.268, 22.366], [7.471, 1.529, 19.407], [1.222, 3.275, 22.367], [4.122, 9.975, 19.895], [2.379, 1.456, 18.41], [7.883, 1.524, 21.885], [9.276, 0.456, 19.214], [7.84, 3.272, 23.843], [2.13, 0.453, 16.432], [3.881, 8.517, 23.464], [9.131, 8.521, 23.469], [7.682, 4.927, 19.688], [6.468, 6.768, 22.366], [9.134, 5.021, 23.47], [2.587, 6.773, 23.834], [3.886, 1.518, 23.466], [2.105, 6.183, 17.729], [1.659, 5.064, 19.471], [6.47, 10.27, 22.366], [0.103, 8.523, 22.079], [8.868, 3.122, 19.394], [6.404, 3.177, 20.252], [7.804, 1.5, 17.304], [9.173, 6.192, 19.422], [9.135, 1.523, 23.47], [5.71, 8.572, 19.616], [0.104, 1.527, 22.079], [2.632, 5.018, 21.881], [1.217, 6.772, 22.363], [6.636, 6.857, 20.276], [4.003, 7.335, 19.603], [0.102, 5.022, 22.077], [5.363, 2.863, 11.874], [7.639, 8.713, 18.28], [9.176, 10.338, 16.803], [9.365, 0.618, 14.671], [7.47, 7.066, 15.977], [1.655, 9.17, 15.304], [6.86, 1.328, 14.477], [0.526, 3.984, 18.103], [1.208, 6.989, 20.208], [6.386, 5.091, 15.875], [9.105, 6.384, 13.999], [3.52, 4.392, 19.118], [9.454, 8.345, 19.804], [7.84, 9.64, 13.808], [3.938, 1.986, 19.746], [7.828, 7.698, 12.732], [6.964, 7.359, 10.841], [5.392, 3.107, 16.135], [1.415, 9.722, 12.007], [7.708, 4.646, 14.28], [8.594, 2.686, 13.969]]}, "structure_after_r2SCAN": {"cell_angstrom": [10.5, 10.5, 29.0], "elements": "O O O O O Si Si Si Si O Si Si O O O O O O O O Si Si O O Si Si O O O O Si O O Si Si O O Si O O Si Si Si Si O Si O O O O O O Si Si O O O Si O O O O O Si O O O O O Si O O Hf O Hf Hf Hf Hf O O O O O O O O O O O Hf O O O O O O O O O O O O O O Hf Hf Hf O O O O O Hf Hf Hf O O O O O Hf Hf Hf Hf Hf Hf O Hf O Hf Hf O O O O O Hf Hf O O Hf O O O O O Gd O O O O O O Gd Gd O Th Gd Th O Gd O O O Gd", "tags": "011010011110010011100101011000111100001111111011100001110000000000111001221111211121211221222121121212211212212121211212122122221122111121222112111111111111111111111", "positions_angstrom": [[1.5, 6.109, 8.439], [1.546, 1.117, 14.479], [9.329, 10.161, 12.065], [9.453, 1.032, 5.112], [6.758, 9.687, 15.847], [4.208, 8.184, 6.118], [9.647, 2.476, 5.907], [6.837, 8.293, 16.745], [2.035, 8.793, 10.858], [3.442, 9.455, 10.21], [7.445, 4.093, 9.387], [3.072, 6.487, 8.306], [7.533, 4.379, 7.809], [9.754, 5.046, 12.241], [8.498, 3.562, 5.494], [2.8, 2.696, 7.432], [2.029, 1.616, 9.606], [0.949, 4.073, 10.36], [5.105, 7.398, 11.795], [9.347, 2.106, 7.47], [7.524, 4.675, 6.222], [10.02, 4.84, 10.687], [7.769, 8.031, 7.551], [2.657, 2.706, 11.825], [6.704, 9.218, 7.581], [0.314, 7.116, 8.817], [3.788, 5.074, 11.907], [3.265, 4.152, 5.347], [8.193, 6.123, 5.838], [9.105, 8.671, 5.311], [1.435, 2.582, 10.786], [0.326, 1.226, 16.966], [9.143, 0.549, 9.604], [6.36, 1.935, 10.949], [9.963, 10.041, 5.624], [0.976, 9.902, 5.104], [5.645, 8.907, 6.396], [2.952, 1.328, 8.296], [5.719, 0.426, 10.827], [0.079, 1.891, 11.452], [3.958, 3.531, 12.314], [3.816, 6.586, 11.328], [9.278, 0.948, 11.15], [3.936, 2.822, 15.38], [9.861, 6.301, 9.864], [2.338, 2.895, 5.875], [7.87, 1.747, 11.646], [3.836, 6.553, 9.704], [6.765, 5.279, 10.193], [3.351, 7.867, 7.471], [0.69, 3.065, 5.743], [9.98, 10.101, 7.246], [4.397, 5.188, 5.985], [4.801, 10.149, 9.713], [5.901, 9.08, 9.044], [4.085, 3.413, 13.897], [5.934, 4.643, 5.782], [2.359, 10.478, 5.72], [3.961, 5.355, 7.554], [3.424, 9.337, 5.298], [2.252, 0.192, 7.352], [2.692, 1.472, 5.125], [4.458, 0.77, 8.56], [8.807, 7.499, 6.444], [10.143, 7.243, 7.307], [4.354, 6.725, 5.37], [0.994, 8.4, 9.593], [8.946, 3.844, 9.962], [6.671, 2.644, 9.533], [9.003, 0.622, 8.028], [7.481, 0.161, 7.598], [2.426, 7.393, 11.617], [3.873, 5.045, 23.301], [5.023, 3.294, 23.726], [2.554, 8.835, 19.547], [1.289, 7.817, 16.542], [1.016, 4.556, 16.115], [6.133, 1.225, 16.176], [10.273, 3.304, 23.73], [6.344, 5.224, 18.008], [5.428, 7.968, 17.502], [5.584, 1.326, 18.268], [2.581, 3.302, 23.677], [9.542, 8.79, 14.57], [5.344, 5.045, 21.912], [6.746, 10.274, 20.131], [1.319, 3.207, 20.14], [5.343, 8.547, 21.91], [10.27, 10.303, 23.725], [0.473, 10.186, 13.706], [7.828, 10.301, 23.675], [7.87, 8.551, 21.718], [5.344, 1.548, 21.907], [10.074, 3.812, 15.172], [2.578, 10.298, 23.672], [2.568, 3.335, 16.0], [10.297, 8.521, 17.558], [2.622, 1.554, 21.717], [1.032, 10.016, 20.108], [2.621, 8.552, 21.713], [4.342, 5.884, 16.076], [5.02, 10.297, 23.722], [5.018, 6.795, 23.725], [4.006, 1.176, 15.658], [4.4, 6.004, 17.988], [1.209, 10.303, 22.199], [0.179, 2.104, 18.785], [7.872, 5.049, 21.72], [10.269, 6.8, 23.726], [2.467, 9.22, 17.549], [7.827, 6.804, 23.676], [0.593, 6.374, 15.331], [6.462, 3.298, 22.2], [7.481, 1.57, 19.251], [1.212, 3.304, 22.202], [4.119, 10.013, 19.787], [2.381, 1.516, 18.24], [7.873, 1.553, 21.719], [9.294, 0.546, 19.066], [7.83, 3.301, 23.677], [2.126, 0.54, 16.306], [3.871, 8.546, 23.298], [9.121, 8.55, 23.303], [7.68, 4.991, 19.536], [6.458, 6.797, 22.201], [9.124, 5.05, 23.304], [2.577, 6.802, 23.668], [3.876, 1.547, 23.301], [2.101, 6.204, 17.617], [1.682, 5.095, 19.368], [6.46, 10.299, 22.2], [0.093, 8.552, 21.913], [8.843, 3.195, 19.206], [6.396, 3.207, 20.097], [7.811, 1.557, 17.16], [9.131, 6.274, 19.301], [9.125, 1.552, 23.304], [5.703, 8.625, 19.473], [0.094, 1.556, 21.914], [2.622, 5.047, 21.715], [1.207, 6.801, 22.197], [6.598, 6.901, 20.121], [4.0, 7.384, 19.46], [0.093, 5.051, 21.911], [5.332, 2.862, 11.748], [7.652, 8.801, 18.088], [9.183, 10.372, 16.609], [9.376, 0.764, 14.466], [7.458, 7.144, 15.817], [1.548, 9.291, 15.227], [6.867, 1.481, 14.378], [0.55, 4.066, 17.97], [1.221, 7.013, 20.065], [6.317, 5.159, 15.712], [9.11, 6.468, 13.966], [3.532, 4.424, 18.984], [9.446, 8.452, 19.658], [7.771, 9.764, 13.664], [3.947, 2.01, 19.607], [7.893, 7.765, 12.582], [6.939, 7.311, 10.762], [5.344, 3.162, 16.122], [1.446, 9.775, 11.945], [7.65, 4.771, 14.095], [8.685, 2.881, 13.824]]}, "run_times": ["melt and quench of 2 cells with the learned potential PET-MAD, 64 runs (165 atoms): 2,091 to 6,829 s each on 4 vCPUs (AMD EPYC, Intel Xeon).", "r²SCAN relaxation in VASP, 128 runs (165 atoms): 1,042 to 4,880 s each on 16 vCPUs (AMD EPYC, Intel Xeon).", "HSE06 single point in VASP, 4 runs (165 atoms): 1,781 to 2,546 s each on 16 vCPUs (AMD EPYC)."]}